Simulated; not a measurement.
{"formula": "ZrAlB4", "space_group": "P6/mmm", "property": "orbital make-up of the electronic states", "method": {"name": "r²SCAN, with Löwdin's projections of the states", "program": "our DFT code", "known_error": "In our tests on 61 crystals, our DFT code and VASP agreed within 0.05 eV on a centre and 1 point on a share nine times in ten, but another choice of orbitals often changes a share by 10 to 60% of itself, and typically moves a centre by 0.1 eV, or by 0.3 for an early metal's d and 0.7 for a metal's p."}, "notes": ["Our DFT code projects the states on free atoms' orbitals, made orthogonal by Löwdin's method, and our own script averages over energy, so counts and shares are approximate.", "A shell's centre is the mean energy of the middle 80% of its filled states, over all its element's atoms, and its marks are the means around their 10% and 90% points. Its count includes its share of the bonds, so a formally empty shell has one too.", "Energies are from the Fermi level, and states are counted down to −17 eV. A shell may have gaps between its marks, so its centre is a mean and needn't be a level. Weight in a distant band can pull a mark far out, and the centre too.", "Densities of states are of both spins, and are converged to about 5%, except beside narrow peaks and in dips. Those at the Fermi level are averaged over about 0.1 eV, so beside a steep edge they take in its tail.", "The rest of the states lies in shells that aren't named, such as most elements' outer s, or in no orbital, as between the atoms. Most metals' empty p shells aren't projected on, so their neighbours' counts and shares take in part of that weight."], "values": {"filled_shells": {"Zr 4d": {"electrons_per_atom": 2.9, "centre_eV": -3.22, "lower_mark_eV": -8.5, "upper_mark_eV": -0.6}, "Al 3p": {"electrons_per_atom": 1.4, "centre_eV": -8.1, "lower_mark_eV": -13.1, "upper_mark_eV": -2.7}, "B 2p": {"electrons_per_atom": 2.6, "centre_eV": -5.01, "lower_mark_eV": -10.1, "upper_mark_eV": -1.7}}, "states_at_the_fermi_level_per_eV_per_atom": 0.19, "mean_states_per_eV_per_atom_in_ranges_from_the_fermi_level": {"−1.5 to 0 eV": 0.2, "−0.3 to 0 eV": 0.16, "0 to 0.3 eV": 0.23, "0 to 1.5 eV": 0.14}, "shares_at_the_fermi_level_percent": {"Zr 4d": 50, "B 2p": 32, "Al 3p": 3, "the rest": 15}, "states_at_the_fermi_level_per_eV_per_atom_of_its_element": {"Zr 4d": 0.56, "Al 3p": 0.033, "B 2p": 0.089}}, "structure": {"cell": {"a": 3.053, "c": 6.971}, "sites": [["Zr", "1a", 0, 0, 0], ["Al", "1b", 0, 0, 0.5], ["B", "4h", "1/3", "2/3", 0.2692]], "relaxed_in": "r²SCAN", "starting_structure": "a calculated one from the Open Quantum Materials Database"}, "ground_state": {"method": "r²SCAN", "program": "our DFT code", "energy_above_hull_meV_per_atom": 82, "magnetic_order": "none"}, "notes_on_the_results": {"notes": ["Within 1.5 eV of the Fermi level the density of states, per eV and atom and averaged over about 0.1 eV, is highest (0.32) at the lower end of that range. Within 1.5 eV of the Fermi level it is lowest (0.066) at +0.85 eV."]}, "run_times": {"this_property": ["Our DFT code, r²SCAN single point with density of states (6 atoms, 845 k-points, 6,250-point k-mesh for the density of states): 15 s on 4 vCPUs (AMD EPYC)."]}}